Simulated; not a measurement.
{"property": "core-level binding energies and their shifts (XPS)", "surface": "bare anatase TiO₂(101)", "species": "NF3 (nitrogen trifluoride), adsorbed whole. Its N is bonded to 1 Ti of the surface.", "structure_from": "r²SCAN+rVV10 in our DFT code relaxed it, after a search with a learned potential. It's the lowest structure found in which the adsorbate stays whole, but the search also met a lower product of a reaction. In that functional it lies at -0.44 eV from the clean slab and the free adsorbate.", "series": ["Core levels after adsorption of fluorinating gases on bare anatase TiO₂(101), changing the gas", "Core levels after adsorption of the compounds MF3 on bare anatase TiO₂(101), changing the central atom M", "Core levels after adsorption of NF3 on bare oxides, changing the oxide"], "slab": "The slab was cut from the bulk crystal, with 4 corrugated layers, of which the lowest is held. Its back is bare and relaxed. Here its cell has 96 O, 48 Ti, N and 3 F in all, on 1.16 nm², which makes 0.86 of the added species per nm².", "definition": "A binding energy is the energy that takes one electron out of that atom's core shell, with the other electrons relaxed and the nuclei held, as in the main line of an X-ray photoelectron spectrum (XPS). It counts from the clean face's vacuum level, with the substrate's own lines held where they are on the clean face, as spectra are aligned in practice. A measured spectrum counts from the sample's Fermi level, and so lies several eV lower, so it's the distances between the lines here, the substrate's included, that compare with one. A shift is this line less the other, so that a positive one is a higher binding energy. Its initial-state part is the change in the depth of the shell's Kohn–Sham level without a hole, and its final-state part is the rest, which is negative where the hole is better screened. Satellites, multiplets and vibrations are left out.", "method": "Plane-wave PAW DFT in VASP 6.6.1, in r²SCAN, HSE06 and PBEsol, all on that one structure, with a cutoff of 450 eV, real-space projectors, Gaussian smearing of 0.05 eV, the Γ point, and the Coulomb kernel cut off across the vacuum. The PAW files are O, Ti_sv, N_GW and F. Each energy is the difference of two self-consistent total energies, with and without the hole (ΔSCF). The hole is spherical and has no spin, and the rest of the core is frozen. The runs have no spin. The electron leaves the slab. Our own classical correction turns the thin slab, with a hole in every cell, into a thick solid with one hole. It treats the hole as a charge in a layered dielectric (after Komsa and Pasquarello, Phys. Rev. Lett. 110, 095505, 2013), whose permittivity is the slab's own answer to a field in r²SCAN. With a hole the bands' fillings are held, with few or no empty bands, so VASP's warnings of too few bands and of their order are expected. The energy is minimised until a step gains under 3 meV, or for at most 16 steps (twice, if those still gain over 30), in PBEsol from the ground state's orbitals, and then in each other functional from the last one's. That aims at the state which grows out of the ground state, though where the hole pulls an empty level down, electrons can drift into it. Charges are Bader's, from critic2, and count the hole's own. They're only a rough guide to a shift, since a hole makes its atom's basin swell, and the border between two atoms of one element moves easily. So a species' gain of Bader electrons overstates what the hole draws from the slab, most of all where its atom is bonded to the surface. A bond here is a distance within about 0.4 Å of the sum of two covalent radii.", "scale": "The calculation gives only differences, so each functional is made to match one measured line of each element, which no shift depends on: N 1s at 405.52 eV in NH3 gas (as given by Jana and Herbert, 2023); F 1s at 694.31 eV in HF gas (as given by Beach, 1985); Ti 2p3/2 at 453.8 eV from the Fermi level in titanium (as given by the X-Ray Data Booklet), with HSE06 made to match r²SCAN on TiCl4 gas instead; O 1s at 539.9 eV in H2O gas (as given by Ozaki et al., 2016). ", "known_errors": "Our lab check was on OH, water and small molecules on oxides, half of them on TiO₂. r²SCAN missed 14 measured shifts between two lines of one element in one sample by 0.30 eV on average, or 11% of their mean size (HSE06 by 0.31 eV and PBEsol by 0.29 eV), and by 1.1 at most, and had the right sign in 14 of the 14 of 0.2 eV or more. It missed 4 distances between lines of unlike elements by 0.34 eV on average, or 0.16% (HSE06 by 0.26 eV and PBEsol by 0.53 eV), and by 0.5 at most. That met our own marks. It had no case like this one, with such a species on this sort of substrate, so these values' errors may be larger. A transition metal's own line in a compound is less sure: r²SCAN missed 6 measured shifts of Ti, Cr, Fe and Co between gases by 0.45 eV on average, or 18% (HSE06 by 0.30 eV). The scale of Ti is set in a metallic crystal, and carries over to other materials less well. On such scales r²SCAN's binding energies of gases were off from measurements by -0.1 to +0.1 eV for Sn, -1.2 to -0.3 eV for Ti, -1.1 to -0.3 eV for Cr, +0.3 to +0.4 eV for Fe and +0.2 to +0.9 eV for Co (at most 0.3%), and no other element was tested. A distance between such a line and another element's has that error too, and shifts between like compounds should be surer. On the molecules by which we chose the PAW files, r²SCAN's shifts differed on average from those of all-electron PySCF, whose whole core relaxes, by 0.04 eV for N (1%; 8 molecules; 0.02 eV in the final-state part alone), 0.03 eV for F (3%; 8 molecules; 0.01 eV in the final-state part alone), 0.09 eV for Ti (3%; 3 molecules; 0.10 eV in the final-state part alone) and 0.03 eV for O (2%; 8 molecules; 0.05 eV in the final-state part alone). In tests on a few insulators and semiconductors, a line moved by 0.03 eV on average and 0.16 at most with the holes twice as far apart, at the same coverage (21 holes, in PBEsol); by 0.03 eV on average and 0.10 at most with a thicker slab (9 holes, in PBEsol); by 0.01 eV on average and 0.08 at most with a finer k-mesh (15 holes, in PBEsol); by 0.03 eV on average and 0.13 at most with a cutoff of 600 eV and exact projectors (9 holes, in r²SCAN). Between our thin slabs of one compound, the distance of the substrate's own lines from each other varies by up to about 0.4 eV (0.7 in SrTiO₃). No shift of a surface species from a free molecule was checked against measurements, and such a one also has the error of the face's vacuum level. The lines are for this coverage, and include the field of the species in the other cells. In three PBEsol tests outside metals, a quarter of the coverage moved a line by 0.14 to 0.37 eV, or 14 to 27% of the species' change to the vacuum level. A line also depends on its structure: bonds 0.02 Å shorter moved one molecule's Hf 4f by 0.22 eV.", "substrate": {"about": "Its own lines are of a hole on one atom near the clean slab's middle, which is only 6 Å under its outermost atoms, moved by their initial-state shifts to the mean of that element's atoms there.", "binding_energy_eV": {"Ti 2p3/2": {"r²SCAN": 463.4, "HSE06": 463.7, "PBEsol": 462.98}, "O 1s": {"r²SCAN": 535.58, "HSE06": 535.64, "PBEsol": 535.67}}, "electronic_permittivity_in_the_slab's_middle_in_r²SCAN": 5.3, "change_of_the_vacuum_level_from_the_clean_face's_in_r²SCAN_eV": -0.18}, "lines": [{"line": "N 1s", "atom": "N1", "which_is": "N in NF3, bonded to 3 F, and to Ti of the surface", "atoms_like_it_with_itself": 1, "bond_lengths_ang": {"F": [1.36, 1.37, 1.37], "surface Ti": [2.52]}, "height_over_the_clean_face's_outermost_heavy_atom_ang": 1.6, "doubt": "Its energy was slow to settle, probably as electrons drifted into a level that the hole pulls down. So every functional's value may include some or all of that transfer, and a measured line may be split, or lie higher. ", "binding_energy_eV": {"r²SCAN": 413.18, "HSE06": 413.73, "PBEsol": 413.03}, "shifts": [{"from": "free NF3's N bonded to 3 F", "eV": {"r²SCAN": -1.03, "HSE06": -0.79, "PBEsol": -1.1}, "initial-state_part_in_r²SCAN_eV": 0.99, "final-state_part_in_r²SCAN_eV": -2.02}], "in_r²SCAN": {"bader_charge_without_and_with_the_hole_e": [0.84, 0.54], "species'_gain_of_bader_electrons_with_the_hole": 0.27, "correction_for_the_hole's_images_already_included_eV": 3.48}}, {"line": "F 1s", "atom": "F2", "which_is": "F in NF3, bonded to N", "atoms_like_it_with_itself": 3, "bond_lengths_ang": {"N": [1.37]}, "height_over_the_clean_face's_outermost_heavy_atom_ang": 2.3, "doubt": "Its energy was slow to settle, probably as electrons drifted into a level that the hole pulls down. So every functional's value may include some or all of that transfer, and a measured line may be split, or lie higher. ", "binding_energy_eV": {"r²SCAN": 693.95, "HSE06": 694.16, "PBEsol": 693.84}, "shifts": [{"from": "free NF3's F bonded to N", "eV": {"r²SCAN": -0.84, "HSE06": -0.69, "PBEsol": -0.93}, "initial-state_part_in_r²SCAN_eV": 0.72, "final-state_part_in_r²SCAN_eV": -1.56}], "in_r²SCAN": {"bader_charge_without_and_with_the_hole_e": [-0.28, 0.22], "species'_gain_of_bader_electrons_with_the_hole": 0.18, "correction_for_the_hole's_images_already_included_eV": 3.58}}, {"line": "Ti 2p3/2", "atom": "Ti3", "which_is": "surface Ti bonded to 5 O, and to N of the species", "atoms_like_it_with_itself": 1, "bond_lengths_ang": {"O": [1.79, 1.83, 1.97, 1.97, 2.03], "species N": [2.52]}, "height_over_the_clean_face's_outermost_heavy_atom_ang": -0.8, "binding_energy_eV": {"r²SCAN": 463.32, "HSE06": 463.57, "PBEsol": 462.91}, "shifts": [{"from": "the substrate's own line", "eV": {"r²SCAN": -0.08, "HSE06": -0.13, "PBEsol": -0.07}, "initial-state_part_in_r²SCAN_eV": -0.32, "final-state_part_in_r²SCAN_eV": 0.24}], "in_r²SCAN": {"bader_charge_without_and_with_the_hole_e": [2.27, 2.07], "correction_for_the_hole's_images_already_included_eV": 3.01}}], "agreement_of_the_functionals": {"shifts_whose_sign_they_agree_on": 2, "shifts_whose_sign_they_disagree_on": 0, "other_shifts_within_0.1_eV_of_zero_in_one_or_more": 1, "their_mean_span": "0.20 eV, or 31% of the shifts' mean size"}, "clean_face's_top_atoms'_binding_energies_in_r²SCAN_eV": ["Ti bonded to 5 O, 0.9 Å deep: 463.26", "Ti bonded to 6 O, 1.4 Å deep: 463.46"], "structure": {"about": "In Å, with z along the outward normal. The atoms with lines are numbered, and the rest of the species and the slab's nearest atoms follow.", "cell_ang": [[11.325, 0.0, 0.0], [0.0, 10.247, 0.0], [0.0, 0.0, 26.0]], "atoms": ["N1 0.00 0.00 0.00", "F2 -1.07 0.48 0.71", "Ti3 0.00 0.73 -2.41", "F 1.07 0.48 0.71", "F 0.00 -1.33 0.30", "O 0.00 1.68 -3.93", "O 0.00 2.36 -1.57", "O -1.90 0.23 -2.24", "O 1.90 0.23 -2.24", "O 0.00 -1.21 -2.99", "Ti 0.00 3.51 -2.99", "O 1.89 -2.78 -1.59", "O -1.89 -2.78 -1.59", "Ti 1.89 -1.60 -3.00", "Ti -1.89 -1.60 -3.00"]}, "run_times": ["the ground state of a slab in VASP, in PBEsol and then r²SCAN and then HSE06, with its answer to a field (148 atoms): 5,221 s on 16 vCPUs (AMD EPYC).", "a core hole of a slab in VASP, in PBEsol and then r²SCAN and then HSE06, 3 runs (148 atoms): 2,880 to 3,560 s each on 16 vCPUs (AMD EPYC, Intel Xeon)."]}